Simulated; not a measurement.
{"formula": "Sc6SnS3", "space_group": "P2_1/m", "property": "magnetic ground state among collinear orders", "method": {"name": "r²SCAN", "program": "dft", "known_error": "On metals with no moment on V to Ni or in an f shell in our tests, it told rightly whether a magnet has a net moment or is an antiferromagnet in 4 of 7, gave moments to 7 of 18 that have no magnetic order, and made weak magnets' moments several times too large. Its competing phases and elements may have used any of our builds. Put on one zero, their energies agreed within 0.13 meV per atom in nine of ten, but about one magnetic run in fifty ended in another state."}, "notes": ["The moments are spins alone, and a site's is that within a sphere whose radius is about 0.4 of its atom's shortest bond.", "A label such as Sc1 counts that element's sites, in the structure's order.", "The values with spin–orbit coupling rest on a further run, with no atom moved and the spins started along c. All the others leave it out."], "caution": "Some of these results are doubtful; see the notes after them.", "structure": {"cell": {"a": 10.586, "b": 3.554, "c": 11.218, "beta": 103.59}, "sites": [["Sc", "2e", 0.0241, 0.25, 0.1378], ["Sc", "2e", 0.203, 0.25, 0.7472], ["Sc", "2e", 0.3115, 0.25, 0.2728], ["Sc", "2e", 0.4167, 0.25, 0.5933], ["Sc", "2e", 0.6776, 0.25, 0.9683], ["Sc", "2e", 0.876, 0.25, 0.5477], ["Sn", "2e", 0.5515, 0.25, 0.1809], ["S", "2e", 0.142, 0.25, 0.9562], ["S", "2e", 0.6459, 0.25, 0.5671], ["S", "2e", 0.9618, 0.25, 0.3495]], "relaxed_in": "r²SCAN", "starting_structure": "a calculated one from the Alexandria database"}, "values": {"magnetic_order": "antiferromagnetic", "kind_of_order_is_decided_in_this_method": false, "net_moment_μB_per_formula_unit": 0.0, "site_moments_μB": {"Sc1": [0.03, -0.03], "Sc2": [0.18, -0.18], "Sc3": [0.24, -0.24], "Sc4": [0.13, -0.13], "Sc5": [0.17, -0.17], "Sc6": [0.05, -0.05], "Sn": [0.03, -0.03]}, "with_spin_orbit": {"sizes_of_spin_moments_μB": {"Sc": {"from": 0.04, "to": 0.24}}}, "without_it_on_the_same_k_points": {"sizes_of_spin_moments_μB": {"Sc": {"from": 0.04, "to": 0.24}}}, "list_of_orders": [{"order": "the ground state's order (spins opposed in all of the Sc2–Sc3 pairs at 5.68 Å, all at 5.70 Å and none at 5.74 Å)", "energy_meV_per_magnetic_atom": -2.5}, {"order": "spins opposed in none of the Sc2–Sc3 pairs at 5.68 Å, all at 5.70 Å and none at 5.74 Å (0.2 μB on only 2/3 of the Sc)", "energy_meV_per_magnetic_atom": -1.2}, {"order": "spins opposed in all of the Sc2–Sc3 pairs at 5.68 Å, none at 5.70 Å and none at 5.74 Å", "energy_meV_per_magnetic_atom": -0.1}, {"order": "parallel spins (0.2 μB on only 2/3 of the Sc)", "energy_meV_per_magnetic_atom": 0}]}, "ground_state": {"method": "r²SCAN", "program": "dft", "energy_above_hull_meV_per_atom": 92}, "notes_on_the_results": {"notes": ["By their coarse meshes of k-points, the list's energies can be several meV off.", "Started from a learned potential's guess instead, DFT relaxes the crystal into another form, with space group P2_1/m and 20.37 Å³ per atom, which is 3 meV per atom lower. That form is antiferromagnetic, with moments of up to 0.34 μB within atomic spheres.", "The magnetic order is undecided, since the lowest states are too close to rank with confidence. One of them has a net moment of 1.4 μB per formula unit, and the values are for another. Spins are parallel out to 3.42 Å, and opposed in all of the Sc3–Sc4 pairs at 3.50 Å and in all of the Sc4–Sc4 pairs at 3.52 Å. The pairs that S bridges at over 140° are Sc–S–Sc at 4.99 Å (175°), all opposed. DFT often gives a metal weak moments that the real one lacks, so this one's may not be real.", "This is the lowest state found from 23 collinear starts. The list's distances and energies, per magnetic atom, are from rougher runs with fewer k-points, on the structure relaxed from parallel spins. With the full k-points, and relaxed only where that promised a gain, this state lies 2.2 meV per magnetic atom below parallel spins. Relaxing this order promised next to no gain, so its structure is the one to which the parallel start relaxed. The list leaves out further states, from +0.1 up. The atoms that count as magnetic here are 2/3 of the Sc."]}}